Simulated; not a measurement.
{"material": "amorphous Al₇₂Si₂₂Ba₆ oxide", "family": "silicate glasses and oxynitrides", "design": {"base": "Al", "second": "Si", "second_percent": 22, "third": "Ba", "third_percent": 6, "fourth": null, "fourth_percent": 0, "nitrogen": 0}, "nominal_atomic_percent": {"Al": 27.91, "Ba": 2.33, "O": 61.24, "Si": 8.53}, "method": "One cell of this glass, which learned potentials quenched from the melt and DFT then relaxed. One cell's values scatter about the glass's. Springs kept the hot anions from pairing. So fast a quench leaves more disorder than a real glass has, and the composition may really crystallise or unmix. VASP then calculated the cells in r²SCAN+rVV10 at one k-point, without spin. A cell counts as relaxed if no force is over 0.15 eV/Å. A learned potential proposes how the ions follow a strain or a field, and directions in which it slides are pinned. That can leave one cell's modulus a fifth too high. The moduli are Voigt's averages, an upper bound. Neighbours are counted within 1.32 times the cation's usual distance to its three nearest anions, and their means are over the cations. The mean bond length averages each kind of bond's median. The formation energy is from the elements' crystals and molecules, whose runs had their own cutoff and k-meshes, with no correction. The electrons' responses are plain r²SCAN's. The spectrum is of independent electrons on a finer mesh, with the empty bands raised by HSE06's shift. Tauc's line is fitted where α is 30,000 to 200,000 per cm, and no gap is given where it ends well below the cells' lowest transitions. The index is at 633 nm, from ε∞ in a finite field, with that spectrum's dispersion.", "check_against_measurements": {"summary": "Against measurements on dense films and bulk glasses of oxides and oxynitrides, this method's mean error, and its root-mean-square error in a change, were: density 1% low and 5% (45 cases); Young's modulus 18% low and 21% (29 cases); index 1% high and 3% (34 cases); dielectric constant κ 3% low and 37% (76 cases); Tauc gap 13% low and 23% (31 cases, and 1 with no value). Over amorphous materials of all sorts, they were 1% high and 2% for 50 bond lengths, and 1% high and 13% for 53 coordination numbers. No formation energy or thermal conductivity was compared.", "properties": {"density": {"bar": "met", "least_change_taken_as_resolved": "12%"}, "Young's modulus": {"bar": "missed, with an error in a change of 21% (23% among films), against a bar of 11% and 64% for predicting no change", "least_change_taken_as_resolved": "26%"}, "refractive index": {"bar": "missed, with an error in a change of 4.1% among films, against a bar of 3.5% and 19% for predicting no change", "least_change_taken_as_resolved": "7%"}, "dielectric constant κ": {"bar": "missed, with an error in a change of 37% (45% among films), against a bar of 15% and 90% for predicting no change", "least_change_taken_as_resolved": "57%"}, "Tauc gap": {"bar": "missed, with an error in a change of 23%, against a bar of 9% and 39% for predicting no change", "least_change_taken_as_resolved": "26%"}, "mean bond length": {"bar": "missed, with an error in a change of 2.7% among films, against a bar of 2% and 22% for predicting no change", "least_change_taken_as_resolved": "4%"}, "mean coordination number": {"bar": "missed, with an error in a change of 13% (15% among films), against a bar of 10% and 69% for predicting no change", "least_change_taken_as_resolved": "17%"}}}, "atoms_in_the_cell": {"Al": 28, "Ba": 3, "O": 61, "Si": 8}, "density_g_per_cm3": 3.212, "youngs_modulus_gpa": 97.598, "mean_coordination": 4.795, "mean_bond_length_angstrom": 1.937, "formation_energy_ev_per_atom": -3.198, "bulk_modulus_gpa": 64.465, "shear_modulus_gpa": 39.112, "failures": [], "structure_from_the_learned_potential": {"cubic_cell_side_angstrom": 10.764, "positions_angstrom": {"Al": [[2.536, 1.477, 5.928], [4.311, 8.719, 4.124], [9.864, 3.733, 1.541], [3.14, 9.256, 6.862], [4.177, 4.939, 9.196], [2.302, 2.454, 8.941], [3.026, 8.17, 1.005], [1.81, 6.999, 5.292], [0.238, 1.332, 10.454], [9.526, 2.732, 7.945], [4.837, 3.375, 6.297], [10.204, 2.892, 4.061], [7.426, 8.526, 4.619], [4.709, 8.027, 9.271], [0.819, 4.536, 9.798], [6.236, 9.68, 7.368], [1.028, 4.139, 6.775], [3.153, 0.042, 9.701], [8.402, 2.394, 10.269], [4.621, 5.927, 1.148], [6.77, 4.432, 7.96], [7.676, 7.404, 7.546], [9.843, 7.261, 9.589], [1.978, 6.658, 8.207], [3.863, 10.539, 2.017], [5.155, 0.448, 5.174], [1.076, 6.281, 1.493], [3.935, 2.747, 0.693]], "Ba": [[7.063, 5.159, 3.927], [7.294, 8.609, 1.195], [10.568, 9.979, 7.22]], "O": [[6.903, 1.016, 5.044], [3.753, 1.808, 9.872], [4.399, 10.589, 3.795], [7.461, 1.401, 2.481], [8.001, 3.304, 8.659], [6.683, 0.592, 7.561], [3.063, 3.715, 2.71], [9.757, 8.714, 10.608], [3.995, 9.572, 8.619], [8.473, 6.458, 10.306], [1.835, 8.288, 7.613], [4.34, 4.358, 5.007], [1.254, 2.837, 10.328], [4.702, 5.679, 2.886], [0.436, 10.712, 0.769], [2.293, 5.846, 4.067], [7.469, 8.793, 6.36], [8.923, 1.755, 6.632], [9.49, 1.27, 4.171], [4.198, 4.451, 0.147], [7.184, 1.221, 10.639], [9.111, 3.909, 3.125], [0.648, 6.374, 9.387], [2.443, 4.462, 8.939], [3.754, 6.645, 8.705], [4.672, 7.653, 0.23], [5.449, 2.54, 1.467], [7.25, 5.825, 6.997], [4.924, 9.788, 6.203], [9.752, 1.459, 9.134], [4.928, 4.074, 7.866], [2.139, 2.715, 7.124], [10.085, 8.946, 2.487], [2.805, 6.358, 1.205], [9.287, 7.775, 8.039], [6.287, 5.233, 9.52], [10.717, 3.993, 8.226], [1.201, 8.082, 0.933], [6.497, 5.988, 1.204], [1.637, 5.808, 6.664], [5.9, 8.012, 4.026], [8.172, 4.029, 0.441], [7.873, 9.899, 3.669], [0.378, 7.959, 4.862], [6.645, 3.148, 6.402], [3.216, 8.116, 5.4], [4.318, 1.746, 5.958], [0.583, 2.869, 2.626], [2.946, 1.46, 1.784], [10.699, 6.431, 2.765], [2.218, 10.658, 6.429], [0.206, 4.936, 0.691], [9.748, 2.223, 0.665], [5.535, 10.656, 1.377], [0.021, 3.564, 5.528], [6.324, 8.307, 8.537], [3.482, 8.788, 2.57], [1.616, 0.687, 9.108], [8.642, 7.385, 4.082], [2.073, 1.748, 4.317], [3.164, 9.9, 0.413]], "Si": [[10.176, 7.689, 3.585], [2.104, 2.394, 2.875], [0.009, 9.215, 1.012], [6.39, 1.274, 1.261], [8.08, 0.706, 3.761], [7.345, 1.663, 6.564], [3.552, 4.942, 3.713], [7.372, 5.371, 10.75]]}}, "structure_relaxed_by_dft": {"cubic_cell_side_angstrom": 10.698, "positions_angstrom": {"Al": [[2.522, 1.458, 5.919], [4.261, 8.66, 4.103], [9.765, 3.684, 1.577], [3.09, 9.17, 6.759], [4.246, 4.924, 9.145], [2.38, 2.486, 8.916], [2.98, 8.101, 0.987], [1.74, 6.902, 5.194], [0.315, 1.363, 10.364], [9.569, 2.754, 7.676], [4.796, 3.329, 6.243], [10.106, 2.846, 4.145], [7.317, 8.48, 4.646], [4.73, 7.98, 9.257], [0.864, 4.523, 9.813], [6.013, 9.624, 7.417], [1.048, 4.135, 6.831], [3.245, 0.075, 9.617], [8.439, 2.424, 10.086], [4.597, 5.903, 1.158], [6.769, 4.422, 7.852], [7.63, 7.397, 7.495], [9.807, 7.217, 9.53], [2.018, 6.611, 8.197], [3.859, 10.449, 1.961], [5.128, 0.419, 5.113], [1.037, 6.238, 1.525], [3.884, 2.775, 0.765]], "Ba": [[6.976, 5.159, 3.972], [7.26, 8.555, 1.213], [10.466, 9.951, 7.312]], "O": [[6.827, 1.046, 4.929], [3.822, 1.822, 9.846], [4.388, 10.524, 3.717], [7.512, 1.31, 2.333], [8.056, 3.347, 8.485], [6.444, 0.62, 7.444], [3.036, 3.648, 2.575], [9.71, 8.711, 10.495], [4.181, 9.585, 8.517], [8.447, 6.438, 10.283], [1.902, 8.279, 7.715], [4.206, 4.268, 4.959], [1.394, 2.844, 10.359], [4.626, 5.655, 2.892], [0.465, 10.676, 0.752], [2.149, 5.689, 3.993], [7.339, 8.8, 6.372], [8.809, 1.556, 6.616], [9.437, 1.217, 4.144], [4.226, 4.438, 0.153], [7.128, 1.336, 10.45], [9.024, 3.857, 3.189], [0.693, 6.356, 9.389], [2.478, 4.485, 8.883], [3.805, 6.616, 8.638], [4.649, 7.586, 0.265], [5.4, 2.503, 1.545], [7.186, 5.834, 6.892], [4.827, 9.65, 6.075], [9.81, 1.526, 8.988], [4.93, 4.043, 7.795], [2.178, 2.729, 7.097], [9.968, 8.928, 2.466], [2.761, 6.295, 1.194], [9.266, 7.681, 7.96], [6.281, 5.201, 9.439], [0.016, 3.993, 8.28], [1.167, 8.036, 0.975], [6.464, 5.941, 1.223], [1.6, 5.801, 6.625], [5.83, 7.915, 4.005], [8.136, 3.993, 0.429], [7.766, 9.815, 3.656], [0.353, 7.924, 4.83], [6.618, 3.147, 6.296], [3.125, 8.006, 5.328], [4.29, 1.697, 5.923], [0.531, 2.869, 2.68], [2.887, 1.377, 1.795], [10.542, 6.405, 2.748], [2.159, 10.568, 6.35], [0.188, 4.882, 0.738], [9.734, 2.225, 0.61], [5.511, 10.595, 1.253], [10.515, 3.386, 5.807], [6.339, 8.233, 8.558], [3.436, 8.722, 2.545], [1.7, 0.725, 9.04], [8.545, 7.356, 4.115], [2.023, 1.848, 4.349], [3.166, 9.795, 0.341]], "Si": [[10.053, 7.675, 3.575], [2.049, 2.342, 2.847], [10.695, 9.191, 1.003], [6.37, 1.29, 1.166], [8.021, 0.681, 3.696], [7.245, 1.626, 6.487], [3.471, 4.861, 3.646], [7.343, 5.341, 10.696]]}}, "run_times": ["melt and quench on the learned potential PET-MAD-S 1.6 (with VASP's single points, to correct its pressure), 6 runs (98 to 101 atoms): 3,388 to 5,693 s each on 4 vCPUs (AMD EPYC, Intel Xeon).", "r²SCAN+rVV10 relaxation in VASP, 6 runs (98 to 101 atoms): 222 to 682 s each on 16 vCPUs (AMD EPYC, Intel Xeon).", "r²SCAN response to a field in VASP, 4 runs (98 to 101 atoms): 839 to 1,186 s each on 16 vCPUs (AMD EPYC).", "r²SCAN+rVV10 force constants in VASP, 4 runs (98 to 101 atoms): 568 to 653 s each on 16 vCPUs (AMD EPYC).", "r²SCAN+rVV10 elastic constants in VASP, 6 runs (98 to 101 atoms): 532 to 971 s each on 16 vCPUs (AMD EPYC, Intel Xeon).", "HSE06 levels in VASP, 4 runs (98 to 101 atoms): 102 to 196 s each on 16 vCPUs (AMD EPYC, Intel Xeon).", "r²SCAN optical spectrum in VASP, 4 runs (98 to 101 atoms): 385 to 841 s each on 16 vCPUs (AMD EPYC)."]}